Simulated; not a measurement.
{"title": "AsH₂* → AsH* + H*, at neighbouring atoms of two dimers in one row (Si–AsH₂ and Si–H) on Si(001)-2×1", "sort": "decomposition of an adsorbed fragment", "process": "epitaxy on Si from the vapour, or its doping, pretreatment or contamination", "equation": "AsH₂* → AsH* + H*", "surface": "Si(001)-2×1: rows of dimers, eight to a cell. It is clean but for the reacting site. The site is neighbouring atoms of two dimers in one row (Si and Si), of which the first bears AsH₂ and the second H. In the equation, * marks a group on the surface.", "series": [{"series": "decomposition of an adsorbed fragment, as the site changes (reaction: AsH₂* → AsH* + H*; crystal: Si; face: (001)-2×1; cover of the other sites: none; other atom's group: H)", "what_changes": "the site", "here": "at neighbouring atoms of two dimers in one row (Si–AsH₂ and Si–H)"}, {"series": "decomposition of an adsorbed fragment, as the reaction changes (crystal: Si; face: (001)-2×1; cover of the other sites: none; site: neighbouring atoms of two dimers in one row; other atom's group: H)", "what_changes": "the reaction", "here": "AsH₂* → AsH* + H*, at neighbouring atoms of two dimers in one row (Si–AsH₂ and Si–H)"}, {"series": "decomposition of an adsorbed fragment, as the crystal changes (reaction: AsH₂* → AsH* + H*; face: (001)-2×1; cover of the other sites: none; site: neighbouring atoms of two dimers in one row; other atom's group: H)", "what_changes": "the crystal", "here": "Si, at neighbouring atoms of two dimers in one row (Si–AsH₂ and Si–H)"}], "method": {"slab": "The slab has 7 atomic layers, and was built at the bulk's r²SCAN+rVV10 lattice constants. Its lowest two layers are held, as is the underside's ending of H. The top's reconstruction and cover were chosen, and weren't tested against others. For this record DFT relaxed all but the 64 held atoms of the slab's 148 (Si₁₁₂AsH₃₅), in a periodic cell of 15.37 by 15.37 Å at 90° (2.36 nm²) that is 25 Å high.", "dft": "Plane-wave PAW DFT in our DFT code, with a cutoff of 510 eV (around which the plane waves fade out), the single k-point (0.25, 0.25), Gaussian smearing of 0.02 eV and a dipole correction. Structures were converged on r²SCAN+rVV10's own forces, to 0.03 eV/Å unless a doubt says otherwise, by our optimiser, in which a learned potential only chooses the next point. Each energy is then a single point with a search for lower electronic states, magnetic ones included. The values in HSE06-D3(BJ), rev-vdW-DF2 and RPBE are such single points on r²SCAN+rVV10's structures, and not those methods' own minima or saddles. RPBE has no dispersion term, so can put a state that dispersion binds, as it does a large adsorbed molecule, far too high.", "search": "Paths were searched with the potential PET-MAD (PET-MAD-S 1.6, learned from r²SCAN without spin), with D3(BJ) added. From 13 choices of reacting atoms it relaxed 110 poses with the bonds half made, tried to climb from 18 of them to saddles, and drove the bonds from 10 other starts, and found 8 paths, repeats included. The choices were of these sorts: the group's H moves to a surface Si atom that is bonded to its site, and its As atom bonds to a surface Si atom that is bonded to its site; the group's H moves to a surface Si atom that is bonded to its site, and its As atom bonds to a surface Si atom that is two bonds from its site; the group's H moves to a surface Si atom that is bonded to its site, and its As atom bonds to a surface Si atom that is three or more bonds from its site; the group's H moves to a surface Si atom that is two bonds from its site, and its As atom bonds to a surface Si atom that is bonded to its site; the group's H moves to a surface Si atom that is two bonds from its site, and its As atom bonds to a surface Si atom that is three or more bonds from its site; the group's H moves to a surface Si atom that is three or more bonds from its site, and its As atom bonds to a surface Si atom that is bonded to its site; the group's H moves to a surface Si atom that is three or more bonds from its site, and its As atom bonds to a surface Si atom that is two bonds from its site; the group's H moves to a surface Si atom that is three or more bonds from its site, and its As atom bonds to a surface Si atom that is three or more bonds from its site. 5 of the lowest paths were then tried in DFT. The record gives one that runs downhill from the gas if there is one, and otherwise the lowest, preferring those without side reactions. Each saddle has a negative curvature in DFT, and was followed down on both sides. A lower path, or another reaction altogether, may exist.", "zero_point_terms": "They are harmonic, from the vibrations of 9 atoms at and around the reacting bonds, with all the others held. Each is for r²SCAN+rVV10's own states, and needn't suit a method whose value is between others."}, "known_errors": ["This sort of step missed our check against measurements. Against a barrier that we estimated from the measured lifetime of SiH₃ on Si(001) and an assumed prefactor, with zero-point terms added and the lowest of our mechanisms, r²SCAN+rVV10 was 0.34 eV too low (36% of its size). On the same structures the error was 0.34 eV (37%) in HSE06-D3(BJ), 0.53 eV (56%) in rev-vdW-DF2, 0.40 eV (43%) in RPBE.", "In 94 random steps of this kind, a second search with two to four times the tries found a path more than 0.1 eV lower, or one with no barrier, in 6, where barriers averaged 1.0 eV. Six slower ones hadn't ended, and neither search can find a mechanism that wasn't among its routes.", "On our structures, mostly of non-metals, VASP's single points repeated 133 of r²SCAN+rVV10's barriers to 0.008 eV on average (1% of their mean size), and 159 reaction energies to 0.012 eV (1%). A finer k-mesh moved such values by under 0.01 eV on average (under 1%), and by 0.17 eV at most.", "Energies are electronic ones, extrapolated to no smearing, with no zero-point, thermal or entropy terms and no spin–orbit coupling. They hold for this slab and coverage, and the slab's size wasn't varied for this case."], "doubts": ["Some of these results are doubtful; see the notes after them."], "reacting_bonds": {"site_and_mechanism": "the group's H moves to a surface Si atom that is bonded to its site, and its As atom bonds to a surface Si atom that is bonded to its site", "bonds_to_form": ["H148–Si12", "As146–Si12"], "bonds_to_break": ["As146–H148"], "bonds_free_to_break_or_stay": ["Si11–Si12"]}, "outcome": "Two saddles were found on the path.", "values": [{"quantity": "barrier", "definition": "The energy of saddle 2 less that of the surface before the step. It's the path's largest rise from a minimum to a later saddle. The path itself starts 0.16 eV above the latter, and no barrier between those two was calculated.", "eV": {"r²SCAN+rVV10": 0.47, "HSE06-D3(BJ)": 0.5, "rev-vdW-DF2": 0.24, "RPBE": 0.35}, "agreement": "The slab's 3 methods with dispersion span 0.26 eV, or 55% of r²SCAN+rVV10's value.", "zero_point_term_to_add_eV": {"r²SCAN+rVV10": -0.05}}, {"quantity": "reverse barrier", "definition": "The energy of saddle 2 less that of the path's end. It's the largest such rise on the way back from the path's end.", "eV": {"r²SCAN+rVV10": 0.91, "HSE06-D3(BJ)": 0.94, "rev-vdW-DF2": 0.61, "RPBE": 0.57}, "agreement": "The slab's 3 methods with dispersion span 0.33 eV, or 36% of r²SCAN+rVV10's value.", "zero_point_term_to_add_eV": {"r²SCAN+rVV10": -0.06}}, {"quantity": "reaction energy", "definition": "The energy of the path's end less that of the surface before the step. It's negative where the step releases energy. The product is the minimum in which this path ends, relaxed again from a start with unpaired spins, and may not be the lowest.", "eV": {"r²SCAN+rVV10": -0.44, "HSE06-D3(BJ)": -0.44, "rev-vdW-DF2": -0.37, "RPBE": -0.21}, "agreement": "The slab's 3 methods with dispersion agree on the sign, and span 0.07 eV, or 16% of r²SCAN+rVV10's value. RPBE, without dispersion, has the same sign as r²SCAN+rVV10.", "zero_point_term_to_add_eV": {"r²SCAN+rVV10": 0.01}}, {"quantity": "reaction energy to the lowest product found", "definition": "The same equation's energy, to the lowest product of a separate search over sites and conformers, which a learned potential proposed and DFT relaxed. No path to that product was calculated. This case's series take this value. Its route or site, before it relaxed: the group's H moves to a surface Si atom that is three or more bonds from its site, and its As atom bonds to a surface Si atom that is bonded to its site. In it Si12 is bonded to Si28, Si24, Si11 and As146; Si16 is bonded to H148, Si32, Si28 and Si15; As146 is bonded to H147, Si11 and Si12; H148 is bonded to Si16.", "eV": {"r²SCAN+rVV10": -1.37, "HSE06-D3(BJ)": -1.33, "rev-vdW-DF2": -1.38, "RPBE": -1.3}, "agreement": "The slab's 3 methods with dispersion agree on the sign, and span 0.05 eV, or 4% of r²SCAN+rVV10's value. RPBE, without dispersion, has the same sign as r²SCAN+rVV10."}], "rate_constants": {"about": "log₁₀ of rates in s⁻¹ over one saddle at one site, by harmonic transition-state theory. Each takes its method's energies, and r²SCAN+rVV10's quantum vibrations of the atoms that the zero-point terms cover, with those under 50 cm⁻¹ raised to that. The spread is that of the methods with dispersion. It isn't the whole error, since tunnelling, other paths, anharmonic motion and the other atoms' entropy are left out. None is given where a barrier is too low for the theory, or from a molecule that the method binds by under 3kT. They haven't been checked against measurements, and aren't rates of growth or etching.", "tables": [{"of": "From the surface before the step over saddle 2.", "rates": [{"celsius": 400, "log10_per_second": {"r²SCAN+rVV10": 9.1, "HSE06-D3(BJ)": 8.9, "rev-vdW-DF2": 10.9, "RPBE": 10.0}, "spread_in_decades": 2.0}, {"celsius": 600, "log10_per_second": {"r²SCAN+rVV10": 9.9, "HSE06-D3(BJ)": 9.7, "rev-vdW-DF2": 11.2, "RPBE": 10.6}, "spread_in_decades": 1.5}, {"celsius": 800, "log10_per_second": {"r²SCAN+rVV10": 10.3, "HSE06-D3(BJ)": 10.2, "rev-vdW-DF2": 11.4, "RPBE": 10.9}, "spread_in_decades": 1.2}, {"celsius": 1000, "log10_per_second": {"r²SCAN+rVV10": 10.7, "HSE06-D3(BJ)": 10.6, "rev-vdW-DF2": 11.6, "RPBE": 11.1}, "spread_in_decades": 1.0}]}, {"of": "Backwards from the path's end over saddle 2.", "rates": [{"celsius": 400, "log10_per_second": {"r²SCAN+rVV10": 6.6, "HSE06-D3(BJ)": 6.4, "rev-vdW-DF2": 8.9, "RPBE": 9.2}, "spread_in_decades": 2.5}, {"celsius": 600, "log10_per_second": {"r²SCAN+rVV10": 8.1, "HSE06-D3(BJ)": 8.0, "rev-vdW-DF2": 9.9, "RPBE": 10.1}, "spread_in_decades": 1.9}, {"celsius": 800, "log10_per_second": {"r²SCAN+rVV10": 9.1, "HSE06-D3(BJ)": 8.9, "rev-vdW-DF2": 10.5, "RPBE": 10.7}, "spread_in_decades": 1.6}, {"celsius": 1000, "log10_per_second": {"r²SCAN+rVV10": 9.7, "HSE06-D3(BJ)": 9.6, "rev-vdW-DF2": 11.0, "RPBE": 11.1}, "spread_in_decades": 1.4}]}]}, "notes": ["HSE06-D3(BJ)'s values are less sure, since the program warned of the surface before the step, saddle 1, saddle 2 and the path's end (dispersion reference change)."], "states": {"about": "All of these are r²SCAN+rVV10's, unless a key names another method. An atom's number is its place in the cell, and a bonded neighbour is any atom within about 1.3 times the sum of the covalent radii, which at a saddle can be a mere contact. Energies count from the surface before the step, with any arriving gas far away. An imaginary wavenumber is from DFT's curvature along a direction that the optimiser's model gave, so its size is a lower limit. Stiff vibrations are the harmonic ones above 1300 cm⁻¹, of the atoms around the reacting bonds alone. Bader's charges are left out where their basins were doubtful, and on a slab with covalent bonds between like atoms, where their signs can mislead. Löwdin's are on another scale, and are too positive by the electrons that their orbitals miss, as their mean shows. Atoms' moments are Hirshfeld's. A slab's gap and edges are those of the whole thin slab at its k-points, surface states and underside included, so they aren't the material's own. Those points omit Γ, so they can overstate even the slab's gap, and serve only to compare states. The dipole is the whole cell's, and is positive where its positive end is on top.", "in_order": [{"state": "the surface before the step", "is": "a minimum", "energy_eV": 0.0, "lengths_Å": {"H148–Si12": 4.08, "As146–Si12": 3.97, "As146–H148": 1.52, "Si11–Si12": 2.39}, "stiff_vibrations_per_cm": [2145, 2167], "bonded_neighbours_Å": {"Si11": "Si23 2.35, Si27 2.36, Si12 2.39, As146 2.38", "Si12": "Si28 2.34, Si24 2.34, Si11 2.39", "As146": "H148 1.52, H147 1.52, Si11 2.38", "H148": "As146 1.52"}, "loewdin_charges_e": {"Si11": 0.13, "Si12": 0.03, "As146": 0.04, "H148": 0.03, "mean of all atoms": 0.04}, "moments_muB": {"cell": 0.0, "Si16": 0.56, "Si12": -0.55}, "gap_eV": {"r²SCAN+rVV10": 0.58, "HSE06-D3(BJ)": 0.94}, "band_edges_from_the_vacuum_eV": {"r²SCAN+rVV10": {"highest_filled": -5.22, "lowest_empty": -4.64}, "HSE06-D3(BJ)": {"highest_filled": -5.37, "lowest_empty": -4.43}}, "dipole_e_Å": -0.21}, {"state": "the path's start", "is": "a minimum", "energy_eV": 0.16, "lengths_Å": {"H148–Si12": 3.82, "As146–Si12": 4.05, "As146–H148": 1.52, "Si11–Si12": 2.37}}, {"state": "saddle 1", "is": "a saddle", "energy_eV": 0.42, "lengths_Å": {"H148–Si12": 2.07, "As146–Si12": 3.02, "As146–H148": 1.59, "Si11–Si12": 2.32}, "angles_deg": {"As146–H148–Si12": 111, "Si11–Si12–H148": 81, "H148–As146–Si12": 40, "Si11–Si12–As146": 52}, "imaginary_wavenumber_per_cm": 68, "stiff_vibrations_per_cm": [1711, 2134], "bonded_neighbours_Å": {"Si11": "Si12 2.32, Si23 2.34, Si27 2.35, As146 2.43", "Si12": "Si11 2.32, Si28 2.32, Si24 2.33", "As146": "H147 1.53, H148 1.59, Si11 2.43", "H148": "As146 1.59"}, "loewdin_charges_e": {"Si11": 0.09, "Si12": 0.22, "As146": 0.16, "H148": 0.02, "mean of all atoms": 0.04}, "gap_eV": {"r²SCAN+rVV10": 0.53, "HSE06-D3(BJ)": 0.88}, "dipole_e_Å": -0.11}, {"state": "intermediate 1", "is": "a minimum", "energy_eV": 0.42, "lengths_Å": {"H148–Si12": 1.85, "As146–Si12": 2.87, "As146–H148": 1.64, "Si11–Si12": 2.33}}, {"state": "saddle 2", "is": "a saddle", "energy_eV": 0.47, "lengths_Å": {"H148–Si12": 1.58, "As146–Si12": 2.72, "As146–H148": 2.02, "Si11–Si12": 2.44}, "angles_deg": {"As146–H148–Si12": 98, "Si11–Si12–H148": 100, "H148–As146–Si12": 35, "Si11–Si12–As146": 53}, "imaginary_wavenumber_per_cm": 310, "stiff_vibrations_per_cm": [1731, 2113], "bonded_neighbours_Å": {"Si11": "As146 2.33, Si27 2.35, Si23 2.35, Si12 2.44", "Si12": "H148 1.58, Si28 2.36, Si24 2.37, Si11 2.44, As146 2.72", "As146": "H147 1.53, Si11 2.33, Si12 2.72", "H148": "Si12 1.58"}, "loewdin_charges_e": {"Si11": 0.12, "Si12": 0.19, "As146": 0.22, "H148": 0.01, "mean of all atoms": 0.04}, "gap_eV": {"r²SCAN+rVV10": 0.51, "HSE06-D3(BJ)": 0.87}, "dipole_e_Å": -0.06}, {"state": "the path's end", "is": "a minimum", "energy_eV": -0.44, "lengths_Å": {"H148–Si12": 1.5, "As146–Si12": 2.39, "As146–H148": 3.14, "Si11–Si12": 3.57}, "stiff_vibrations_per_cm": [2120, 2122], "bonded_neighbours_Å": {"Si11": "Si23 2.33, Si27 2.33, As146 2.36", "Si12": "H148 1.50, Si28 2.35, Si24 2.35, As146 2.39", "As146": "H147 1.52, Si11 2.36, Si12 2.39", "H148": "Si12 1.50"}, "loewdin_charges_e": {"Si11": 0.1, "Si12": 0.23, "As146": -0.03, "H148": -0.06, "mean of all atoms": 0.04}, "moments_muB": {"cell": 0.0, "Si16": -0.58, "Si11": 0.56}, "gap_eV": {"r²SCAN+rVV10": 0.58, "HSE06-D3(BJ)": 0.95}, "dipole_e_Å": -0.22}]}, "structures": {"about": "Positions in Å of the reacting groups and the atoms that hold them, with the vacuum along +z. The slab is periodic in its plane, so two bonded atoms may be printed a cell apart. The minima and saddles are r²SCAN+rVV10's.", "the path's start": "Si11 8.39 7.70 14.95; Si12 10.73 7.72 14.53; Si23 7.76 5.79 13.74; Si24 11.44 5.66 13.76; Si27 7.77 9.65 13.78; Si28 11.48 9.77 13.83; As146 7.71 7.61 17.23; H147 8.68 6.47 17.52; H148 8.73 8.66 17.65", "saddle 1": "Si11 8.47 7.70 14.81; Si12 10.77 7.71 14.51; Si23 7.77 5.73 13.74; Si24 11.44 5.60 13.76; Si27 7.79 9.70 13.77; Si28 11.44 9.81 13.78; As146 9.24 7.72 17.11; H147 9.45 6.21 17.09; H148 10.72 7.93 16.56", "saddle 2": "Si11 8.46 7.70 14.81; Si12 10.89 7.70 14.71; Si23 7.80 5.72 13.72; Si24 11.39 5.60 13.76; Si27 7.83 9.70 13.76; Si28 11.40 9.81 13.77; As146 9.36 7.78 16.96; H147 9.51 6.26 17.03; H148 11.24 7.73 16.25", "the path's end": "Si11 7.89 7.70 15.07; Si12 11.46 7.67 15.11; Si23 7.74 5.79 13.77; Si24 11.45 5.71 13.81; Si27 7.75 9.63 13.77; Si28 11.47 9.60 13.77; As146 9.64 7.84 16.65; H147 9.63 6.34 16.93; H148 12.70 7.69 15.95"}, "notes_on_the_results": {"doubts": ["A further relaxation, which began with an unpaired electron on each lone dangling bond, lowered the path's end by 0.23 eV in r²SCAN+rVV10, and the values use that form. The way to it wasn't calculated, and any other state with two such bonds may be too high by about as much.", "The program warned of the lowest product in HSE06-D3(BJ) (dispersion reference change)."]}, "run_times": ["relaxations with the learned potential PET-MAD and D3(BJ) (148 atoms): 68 s on 8 vCPUs (Intel Xeon).", "r²SCAN+rVV10 relaxation in our DFT code, with the learned potential PET-MAD choosing the steps, 11 runs (148 to 150 atoms): 71 to 1,062 s each on 16 vCPUs (AMD EPYC, Intel Xeon).", "r²SCAN+rVV10 single point in our DFT code, with a search for lower electronic states, 15 runs (148 atoms): 193 to 1,153 s each on 16 vCPUs (AMD EPYC, Intel Xeon).", "search for the step's paths with the learned potential PET-MAD and D3(BJ) (148 atoms): 3,154 s on 16 vCPUs (AMD EPYC).", "r²SCAN+rVV10 search for saddles and their ends in our DFT code, with the learned potential PET-MAD choosing the steps (148 atoms): 5,340 s on 16 vCPUs (AMD EPYC).", "rev-vdW-DF2 single point in our DFT code, with a search for lower electronic states, 2 runs (148 atoms): 86 to 239 s each on 16 vCPUs (AMD EPYC, Intel Xeon).", "RPBE single point in our DFT code, with a search for lower electronic states, 2 runs (148 atoms): 96 to 112 s each on 16 vCPUs (AMD EPYC, Intel Xeon).", "HSE06-D3(BJ) single point in our DFT code, with a search for lower electronic states (148 atoms): 27 s on one H100.", "rev-vdW-DF2 single points on 3 structures in our DFT code, with a search for lower electronic states (148 atoms): 671 s on 16 vCPUs (Intel Xeon).", "RPBE single points on 3 structures in our DFT code, with a search for lower electronic states (148 atoms): 250 s on 16 vCPUs (AMD EPYC).", "HSE06-D3(BJ) single points on 3 structures in our DFT code, with a search for lower electronic states (148 atoms): 4,776 s on 16 vCPUs (Intel Xeon).", "r²SCAN+rVV10 force constants by finite differences in our DFT code, 4 runs (148 atoms): 1,120 to 3,604 s each on 16 vCPUs (AMD EPYC, Intel Xeon).", "search for the lowest product with the learned potential PET-MAD and D3(BJ) (148 atoms): 495 s on 16 vCPUs (AMD EPYC).", "HSE06-D3(BJ) single point in our DFT code, with a search for lower electronic states (148 atoms): 765 s on 16 vCPUs (AMD EPYC)."]}